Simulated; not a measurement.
{"material": "amorphous SiO₂/largely crystalline HfO₂ with an oxide layer of Ra", "family": "dipole layers between amorphous silica and largely crystalline hafnia", "design": {"dopant": "Ra", "codopant": null, "share": 50}, "added_cations_1e14_per_cm2": {"Ra": 7.26}, "method": "Learned potentials made this structure. NEP89 quenched the two films, and PET-MAD relaxed them, and then, with every mass set to 25 u, melted the middle of the stack at 5000 K, held it at 3200 K for 4.5 ps, cooled it to 1400 K in 9 ps and then to 100 K, and relaxed it. r²SCAN at 500 eV (PAW, Γ point, dipole correction) then relaxed it for up to 12 steps, towards 0.12 eV/Å. Atoms tagged 0 stayed where the potentials put them, and those tagged 2 moved as one body. The undoped stacks' and crystalline oxides' values were calculated beforehand in the DFT code, with the same PAW files. A threshold shift is the vacuum step of a blank, which is the same stack with a layer of HfO₂, less this stack's.", "check_against_measurements": "This method missed its check: for six elements, differences between mean shifts were 0.32 V off, where 0.25 was allowed and predicting no change gives 0.44. That supports a large change's direction, and not its size. The other quantities are unchecked. No measured shift was compared for Ra.", "limits": "There is no silicon channel, gate metal or fixed charge, and the layer was put at the interface by hand. The potentials have no explicit long-range electrostatics. PET-MAD's energies favour large dipoles more than r²SCAN's do, so it probably exaggerates differences between layers. The slab's free faces can set its gap. The melt's height is fixed by an assumed volume for each oxide, which the added thickness mostly repeats.", "note": "This is one small glass. Its step scatters from glass to glass by 0.6 to 1.2 V, depending on the layer, so only the mean of many is a prediction. A state's shares are as the DFT code divides it among the atoms, and another division would give other shares.", "zero_of_the_shifts": "The blank only adds HfO₂ to HfO₂, which should shift nothing, yet its vacuum step lies 0.26 ± 0.05 V from that of the stack with no layer, for an unknown cause. So the zero of these shifts is unsure by about that much, and those from the blank were mostly more negative than the measured ones.", "threshold_shift_of_all_cells_V": {"mean": -1.057, "standard_error": 0.083, "cells": 127, "mean_from_the_stack_with_no_layer": -0.793}, "r2SCAN": {"vacuum_step_hafnia_less_silica_eV": -0.692, "slab_gap_eV": 3.815, "highest_filled_state_shares": {"Si": 0.02, "O": 0.91, "Hf": 0.01, "Ra": 0.06}, "lowest_empty_state_shares": {"Si": 0.03, "O": 0.57, "Hf": 0.04, "Ra": 0.35}, "threshold_shift_V": -1.087, "largest_force_left_eV_per_angstrom": 0.066, "dopants": {"Ra": {"effective_coordination_number": 5.61, "oxygen_bond_angstrom": 2.763, "share_of_its_oxygens_on_Si": 0.53, "share_of_its_oxygens_on_Hf": 0.65}}, "Si_O_Si_bridges": 41, "oxygens_on_one_Si": 14, "O_O_bonds": 0}, "structure_from_the_learned_potentials": {"cell_angstrom": [10.5, 10.5, 30.0], "elements": "Si O O Si O O O O O O O O O O Si O O O O Si O Si O Si O O O Si O O Si O Si Si O O O O O Si O O Si Si Si Si Si O O O O O O Si Si O O O Si Si Si Si O O O O O O Si Si O O O O O Hf O O Hf Hf O O O Hf Hf O Hf O Hf O O Hf O O O O O O O O O O Hf Hf O Hf O Hf Hf Hf O O Hf O O O O O O O O Hf O O O O O O Hf O O Hf O Hf Hf O Hf O Hf Hf Hf O O O O Ra Ra O O Ra Ra O O Ra O Ra Ra O Ra O", "tags": "0110000011001011011111110101001001100110111010111110011011000011000001101222211212122212221112222212212111211111211122111211212112221111222121221111111111111111", "positions_angstrom": [[5.218, 5.362, 7.947], [2.601, 6.844, 10.668], [8.062, 4.364, 9.815], [4.324, 3.213, 6.058], [1.137, 1.319, 5.873], [6.629, 0.207, 6.076], [0.399, 10.289, 8.028], [4.559, 6.758, 7.388], [1.787, 5.353, 8.797], [2.341, 3.322, 10.416], [2.836, 3.386, 5.416], [2.194, 7.564, 6.603], [1.062, 8.156, 9.594], [7.838, 1.337, 8.193], [1.543, 3.746, 9.073], [10.188, 6.014, 10.056], [4.456, 1.588, 6.186], [9.185, 9.294, 9.802], [2.259, 0.869, 15.466], [2.442, 9.776, 15.116], [5.438, 5.639, 9.538], [3.242, 8.321, 10.151], [2.81, 9.613, 11.01], [7.393, 3.146, 10.779], [0.028, 6.51, 5.455], [7.781, 9.038, 12.178], [10.154, 7.907, 7.609], [1.755, 10.128, 12.151], [5.563, 3.87, 5.182], [4.366, 4.037, 7.48], [2.762, 2.47, 11.745], [4.326, 9.26, 6.235], [7.028, 4.199, 5.883], [9.453, 4.825, 9.101], [0.325, 9.543, 12.278], [3.38, 8.829, 8.6], [7.637, 2.713, 6.092], [4.79, 8.06, 10.618], [7.733, 2.229, 17.905], [1.472, 2.885, 6.152], [2.605, 3.328, 13.152], [7.236, 7.633, 9.91], [5.908, 6.897, 10.469], [0.607, 7.782, 6.285], [1.24, 6.534, 9.796], [0.201, 0.11, 6.406], [7.816, 9.018, 10.595], [6.527, 3.966, 11.994], [4.325, 2.161, 11.84], [8.464, 2.305, 11.573], [6.191, 6.487, 11.999], [1.792, 2.91, 7.744], [9.182, 0.542, 6.095], [6.94, 5.355, 12.881], [6.491, 0.896, 9.072], [9.522, 5.233, 7.505], [6.28, 2.292, 9.908], [5.991, 5.067, 14.166], [10.381, 8.952, 8.841], [7.81, 1.194, 6.591], [5.103, 0.162, 6.628], [3.623, 8.076, 7.174], [10.454, 3.569, 9.389], [6.815, 10.257, 10.168], [5.194, 0.178, 8.235], [0.514, 9.245, 5.571], [6.644, 5.122, 7.178], [0.252, 3.848, 5.679], [9.777, 5.136, 5.918], [8.343, 0.752, 17.406], [7.419, 0.043, 16.311], [8.309, 4.967, 5.196], [2.634, 2.246, 20.336], [5.407, 8.476, 22.994], [5.408, 5.757, 22.809], [1.91, 7.012, 24.391], [1.909, 5.758, 22.809], [5.472, 4.672, 18.988], [8.984, 5.774, 20.672], [5.405, 1.756, 24.383], [7.315, 7.056, 20.573], [3.655, 0.463, 24.747], [3.718, 10.035, 21.141], [7.156, 9.594, 23.28], [0.157, 4.349, 23.297], [1.904, 3.231, 23.001], [3.651, 8.632, 19.476], [7.153, 2.903, 24.817], [8.904, 1.756, 24.385], [8.906, 3.234, 23.004], [2.908, 2.897, 17.426], [4.828, 3.424, 13.532], [10.45, 1.589, 20.147], [7.156, 8.158, 24.813], [1.9, 0.508, 22.796], [8.911, 5.762, 22.815], [8.903, 0.509, 22.796], [1.909, 8.478, 22.993], [3.551, 7.182, 20.889], [0.154, 2.903, 24.818], [5.405, 0.505, 22.795], [8.437, 5.557, 13.341], [3.656, 4.346, 23.29], [3.599, 3.541, 19.289], [5.214, 2.135, 19.424], [5.362, 6.001, 20.649], [3.658, 8.16, 24.812], [1.753, 6.031, 20.61], [6.983, 3.319, 19.524], [2.334, 2.884, 15.493], [7.06, 4.575, 21.166], [7.118, 9.746, 21.089], [5.407, 7.01, 24.392], [5.382, 9.876, 19.077], [3.813, 4.626, 21.094], [2.112, 4.908, 19.045], [7.153, 0.462, 24.752], [3.66, 5.715, 24.764], [0.068, 9.769, 21.159], [7.338, 1.809, 20.804], [0.173, 4.657, 21.178], [3.658, 9.594, 23.276], [8.507, 4.674, 18.996], [5.302, 7.364, 18.99], [7.158, 5.715, 24.77], [0.011, 6.963, 20.125], [8.908, 8.481, 23.002], [8.306, 10.304, 18.844], [8.943, 0.491, 20.737], [5.407, 3.23, 22.998], [0.165, 5.716, 24.773], [1.903, 1.756, 24.384], [5.477, 1.874, 14.361], [5.548, 0.595, 20.715], [7.016, 8.494, 19.199], [2.403, 7.505, 18.461], [0.158, 9.596, 23.278], [0.152, 0.461, 24.753], [8.91, 7.013, 24.398], [1.721, 0.58, 20.679], [7.156, 4.348, 23.295], [8.041, 7.688, 17.756], [3.654, 2.904, 24.813], [0.162, 8.159, 24.811], [3.807, 9.179, 15.749], [10.212, 3.709, 12.854], [0.17, 8.797, 18.031], [9.882, 0.849, 17.002], [1.705, 1.252, 11.877], [9.277, 9.579, 14.245], [7.416, 5.56, 16.562], [2.243, 10.113, 19.038], [0.65, 3.785, 15.468], [3.077, 6.594, 16.217], [3.874, 4.096, 15.2], [5.398, 10.296, 12.667], [4.997, 0.898, 16.777], [1.184, 8.83, 15.491], [0.175, 3.186, 18.173], [2.696, 9.824, 13.474]]}, "structure_after_r2SCAN": {"cell_angstrom": [10.5, 10.5, 30.0], "elements": "Si O O Si O O O O O O O O O O Si O O O O Si O Si O Si O O O Si O O Si O Si Si O O O O O Si O O Si Si Si Si Si O O O O O O Si Si O O O Si Si Si Si O O O O O O Si Si O O O O O Hf O O Hf Hf O O O Hf Hf O Hf O Hf O O Hf O O O O O O O O O O Hf Hf O Hf O Hf Hf Hf O O Hf O O O O O O O O Hf O O O O O O Hf O O Hf O Hf Hf O Hf O Hf Hf Hf O O O O Ra Ra O O Ra Ra O O Ra O Ra Ra O Ra O", "tags": "0110000011001011011111110101001001100110111010111110011011000011000001101222211212122212221112222212212111211111211122111211212112221111222121221111111111111111", "positions_angstrom": [[5.218, 5.362, 7.947], [2.592, 6.848, 10.682], [8.019, 4.407, 9.763], [4.324, 3.213, 6.058], [1.137, 1.319, 5.873], [6.629, 0.207, 6.076], [0.399, 10.289, 8.028], [4.559, 6.758, 7.388], [1.806, 5.292, 8.875], [2.269, 3.13, 10.421], [2.836, 3.386, 5.416], [2.194, 7.564, 6.603], [1.056, 8.125, 9.563], [7.838, 1.337, 8.193], [1.516, 3.684, 9.106], [10.192, 5.989, 10.069], [4.456, 1.588, 6.186], [9.179, 9.314, 9.779], [2.178, 0.56, 15.321], [2.335, 9.433, 15.073], [5.43, 5.641, 9.524], [3.262, 8.31, 10.156], [2.804, 9.602, 10.979], [7.328, 3.167, 10.692], [0.028, 6.51, 5.455], [7.72, 8.97, 12.115], [10.154, 7.907, 7.609], [1.748, 9.948, 12.19], [5.563, 3.87, 5.182], [4.366, 4.037, 7.48], [2.755, 2.294, 11.749], [4.326, 9.26, 6.235], [7.028, 4.199, 5.883], [9.439, 4.822, 9.104], [0.316, 9.357, 12.27], [3.38, 8.829, 8.6], [7.637, 2.713, 6.092], [4.8, 8.042, 10.622], [7.428, 1.778, 17.76], [1.472, 2.885, 6.152], [2.608, 3.227, 13.101], [7.21, 7.683, 9.789], [5.943, 6.906, 10.428], [0.607, 7.782, 6.285], [1.237, 6.517, 9.813], [0.201, 0.11, 6.406], [7.787, 9.039, 10.545], [6.436, 3.933, 11.895], [4.316, 1.993, 11.809], [8.41, 2.305, 11.427], [6.292, 6.474, 11.927], [1.792, 2.91, 7.744], [9.182, 0.542, 6.095], [6.91, 5.276, 12.813], [6.474, 0.922, 9.071], [9.522, 5.233, 7.505], [6.208, 2.36, 9.787], [5.898, 5.025, 14.051], [10.381, 8.952, 8.841], [7.81, 1.194, 6.591], [5.103, 0.162, 6.628], [3.623, 8.076, 7.174], [10.419, 3.548, 9.385], [6.801, 10.305, 10.176], [5.194, 0.178, 8.235], [0.514, 9.245, 5.571], [6.644, 5.122, 7.178], [0.252, 3.848, 5.679], [9.777, 5.136, 5.918], [8.056, 0.32, 17.235], [7.149, -0.408, 16.14], [8.309, 4.967, 5.196], [2.414, 1.808, 20.255], [5.112, 8.083, 22.838], [5.113, 5.364, 22.654], [1.615, 6.618, 24.236], [1.614, 5.365, 22.654], [5.187, 4.25, 18.858], [8.709, 5.348, 20.51], [5.11, 1.363, 24.227], [6.992, 6.632, 20.439], [3.36, 0.07, 24.592], [3.44, 9.608, 21.005], [6.861, 9.201, 23.124], [-0.138, 3.956, 23.142], [1.609, 2.838, 22.845], [3.374, 8.223, 19.383], [6.859, 2.51, 24.662], [8.609, 1.363, 24.23], [8.612, 2.841, 22.849], [2.767, 2.52, 17.302], [4.79, 3.341, 13.493], [10.176, 1.161, 19.924], [6.861, 7.765, 24.658], [1.605, 0.114, 22.641], [8.616, 5.369, 22.66], [8.609, 0.116, 22.641], [1.614, 8.085, 22.838], [3.344, 6.803, 20.826], [-0.14, 2.51, 24.663], [5.11, 0.112, 22.64], [8.416, 5.376, 13.258], [3.362, 3.953, 23.134], [3.312, 3.125, 19.175], [4.94, 1.734, 19.32], [5.077, 5.599, 20.508], [3.364, 7.766, 24.657], [1.479, 5.679, 20.376], [6.718, 2.898, 19.387], [2.334, 2.61, 15.364], [6.759, 4.141, 21.033], [6.847, 9.337, 20.95], [5.113, 6.617, 24.237], [5.11, 9.472, 18.953], [3.51, 4.243, 20.951], [1.792, 4.437, 18.896], [6.859, 0.068, 24.597], [3.365, 5.322, 24.609], [-0.22, 9.367, 21.014], [7.079, 1.39, 20.657], [-0.124, 4.269, 21.023], [3.363, 9.201, 23.12], [8.21, 4.245, 18.858], [4.995, 6.949, 18.795], [6.863, 5.322, 24.614], [-0.339, 6.574, 19.979], [8.613, 8.088, 22.846], [8.042, 9.88, 18.687], [8.678, 0.086, 20.561], [5.112, 2.837, 22.842], [-0.13, 5.322, 24.617], [1.609, 1.363, 24.229], [5.414, 1.812, 14.358], [5.272, 0.187, 20.564], [6.725, 8.083, 19.066], [2.0, 6.998, 18.646], [-0.136, 9.203, 23.122], [-0.143, 0.068, 24.597], [8.615, 6.62, 24.242], [1.423, 0.181, 20.498], [6.862, 3.955, 23.139], [7.742, 7.281, 17.652], [3.36, 2.511, 24.658], [-0.133, 7.766, 24.656], [3.616, 8.785, 15.816], [10.21, 3.609, 12.713], [-0.15, 8.406, 17.912], [9.582, 0.434, 16.776], [1.7, 1.098, 12.028], [9.189, 9.199, 14.251], [6.665, 5.223, 16.641], [1.982, 9.687, 18.896], [0.732, 3.625, 15.372], [2.595, 6.204, 16.184], [3.825, 3.951, 15.205], [5.362, 10.146, 12.74], [4.774, 0.536, 16.735], [1.054, 8.493, 15.388], [-0.166, 2.82, 17.9], [2.703, 9.464, 13.446]]}, "run_times": ["melt and quench of 2 cells with the learned potential PET-MAD, 64 runs (160 atoms): 1,939 to 7,159 s each on 4 vCPUs (AMD EPYC, Intel Xeon).", "r²SCAN relaxation, 127 runs (160 atoms): 325 to 2,593 s each on 16 vCPUs (AMD EPYC, Intel Xeon).", "HSE06 single point, 4 runs (160 atoms): 514 to 801 s each on 16 vCPUs (AMD EPYC, Intel Xeon)."]}